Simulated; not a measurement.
{"material": "amorphous B₁O₁.₂₉N₀.₁₄ on Si", "family": "amorphous insulators on silicon, germanium and other cubic channels", "design": {"channel": "Si", "host": "B", "guest": null, "share": 0.3, "nitrogen": 0.1}, "what": "band alignment of amorphous B₁O₁.₂₉N₀.₁₄ and Si(001), as the mean of 10 stacks", "method": "A stack is periodic, with two abrupt interfaces on Si(001), and has no native oxide, interlayer, hydrogen or fixed charge. The insulator has just enough extra anions to take the electrons of the faces' cut bonds. The insulator was melted and quenched between the faces by the learned potential PET-MAD, with every mass set to 25 u, under restraints that keep the channel whole, its back bonds free of anions, the anions apart and the film unpolarised. Then r²SCAN relaxed it for up to about eight steps at one k-point, with the channel's inner planes held, and lined up the two sides by the potentials at their atoms. The insulator's edges are medians over 6 cells of the glass alone, which PET-MAD quenched and r²SCAN relaxed. They are from PBE0 with 1/ε∞ of exact exchange, in one snapshot of PET-MAD's zero-point and 300 K vibrations. The channel's edges are HSE06's at r²SCAN's lattice, with the valence edge raised as spin–orbit coupling raises r²SCAN's. The code is our DFT code, but for the channel's lattice and spin–orbit shift and the glass's ε∞, which are VASP's. The optical permittivity is from r²SCAN in VASP.", "check_against_measurements": {"summary": "This method failed its check, against internal photoemission from one group on 12 channels and photoemission from seven groups on silicon. Between channels, a change in the insulator's conduction edge over the channel's valence edge was 0.68 eV off (root mean square), where 0.5 was allowed and predicting no change gives 0.70. A change of insulator was 0.69 eV off for electrons, against 0.64, and 0.87 for holes, against 0.92. Without silica, both were about twice as far off as predicting no change. Against internal photoemission, the conduction edges of insulators other than silica lay 0.5 eV too low on silicon, on average, and 0.5 eV too high on germanium. Barriers for holes were 0.7 eV too high on average, and Al₂O₃'s and HfO₂'s on silicon 0.9 to 2.3 eV too high. Nine of the alloy channels weren't compared, SiGe among them. The channel's gap, which the barrier for electrons subtracts, is unchecked, as are the density, the permittivity and the bonds.", "properties": {}}, "caveats": ["The potential feels no long-range field, and it sets where the ions near the interface end up, and so the interface's dipole. Melting eight pairs again in r²SCAN moved their mean barriers by up to 0.7 eV, and the standard errors leave that out.", "A stack has a gap if r²SCAN gives it over 0.3 eV at its one k-point. The others are averaged in, and the mean is unsound if they are the majority.", "By our own rule, a cell is partly crystallised if its cations' strongest Bragg peak is over half a perfect crystal's. Glassy ones have 0.15 to 0.4 of it, and some lie between.", "The hybrid's gaps of these glasses can miss those of real films by about 2 eV either way. Silica's is 9.9 eV against a measured 8.9 (Afanas'ev and Stesmans, 2000)."], "percent_of_stacks_with_a_gap": 70.0, "channel_gap_ev": 1.117, "values": {"electron_barrier_ev": 3.547, "hole_barrier_ev": 4.659, "insulator_gap_ev": 9.322, "density_g_cm3": 1.561, "optical_permittivity": 2.032}, "standard_errors_of_sampling": {"electron_barrier_ev": 0.214, "hole_barrier_ev": 0.329, "insulator_gap_ev": 0.339, "density_g_cm3": 0.043, "optical_permittivity": 0.027}, "standard_deviation_between_stacks_ev": 0.621, "with_the_glass_edges_from": {"r2scan": {"electron_barrier_ev": 2.49, "hole_barrier_ev": 2.166}, "hse06": {"electron_barrier_ev": 2.679, "hole_barrier_ev": 2.962}, "dielectric_dependent_pbe0_at_rest": {"electron_barrier_ev": 3.767, "hole_barrier_ev": 4.823}}, "partly_crystallised_but_counted_with_the_rest": {"stacks": "0 of 10", "cells_of_the_glass": "0 of 6"}, "definitions": "The barrier for holes is the channel's valence edge less the insulator's, and that for electrons is the insulator's conduction edge less the channel's. By our own rule, the glass's valence edge passes over one filled level for every 20 anions, which in oxides usually puts it 0.2 to 0.7 eV under the highest, and with nitrogen can put it further. Its conduction edge passes over up to as many empty levels that are spread over fewer than ten atoms.", "run_times": ["r²SCAN and HSE06 on the channel's crystal in our DFT code (8 atoms): 26 s on 16 vCPUs (Intel Xeon).", "melt, quench and vibrations of the glass with PET-MAD, 6 runs (136 atoms): 3,116 to 3,662 s each on 4 vCPUs (AMD EPYC).", "r²SCAN relaxation of the glass in our DFT code, 6 runs (136 atoms): 267 to 614 s each on 16 vCPUs (AMD EPYC).", "levels of the glass in our DFT code, once with HSE06 and twice with dielectric-dependent PBE0, 6 runs (136 atoms): 263 to 459 s each on 16 vCPUs (AMD EPYC, Intel Xeon).", "melt and quench of the insulator on the channel with PET-MAD, 10 runs (249 atoms): 775 to 1,265 s each on 16 vCPUs (AMD EPYC, Intel Xeon).", "r²SCAN relaxation of the stack in our DFT code, 10 runs (249 atoms): 181 to 409 s each on 16 vCPUs (AMD EPYC, Intel Xeon)."]}